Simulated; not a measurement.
{"formula": "LiSr2(CN2)Br3", "space_group": "Fd-3m", "property": "lattice thermal conductivity", "of": {"temperature_K": 300}, "method": {"name": "the phonons' Boltzmann equation with three-phonon, four-phonon and isotope scattering, and wave-like tunnelling between branches, on forces from r²SCAN", "program": "The DFT code, phono3py 4.13 and FourPhonon 1.3, with our own scripts for the force constants", "known_error": "In our tests near 300 K, some in PBEsol, crystals that were too anharmonic for this method or had imaginary modes came out at 0.3 to 4 times the measured value."}, "notes": ["The crystal is taken as perfectly ordered, and any mixing of its elements on one kind of site, as in a solid solution, would usually lower the conductivity, and greatly if their masses differ widely.", "Wavevectors q are in the reciprocal axes of the conventional cell.", "The remaining notes are on the crystal's structure and ground state.", "The gap in r²SCAN is typically 20 to 30% too narrow, by our tests."], "caution": "Some of these results are doubtful; see the notes after them.", "structure": {"origin_choice": 2, "cell": {"a": 14.632}, "sites": [["Li", "16c", 0, 0, 0], ["Sr", "32e", 0.2783, 0.2783, 0.2783], ["C", "16d", 0.5, 0.5, 0.5], ["N", "32e", 0.4517, 0.4517, 0.4517], ["Br", "48f", 0.3211, 0.125, 0.125]], "relaxed_in": "r²SCAN", "starting_structure": "a calculated one from the Materials Project"}, "values": {"conductivity_W_per_m_K": null}, "ground_state": {"method": "r²SCAN", "program": "dft", "energy_above_hull_meV_per_atom": 0, "magnetic_order": "none"}, "notes_on_the_results": {"notes": ["The conductivity isn't settled, since at 300 K the calculated widths of its phonons are on average 12.3% of their frequencies, and we trust this perturbation theory only up to 8%. The fitted force constants give no imaginary phonon.", "The solution itself came to 0.68 W/(m K), as a mean over directions. That and the figures below may be far off, and count as no values. In our tests, crystals that were too anharmonic mostly came out at 0.4 to 0.9 times their measured conductivities, but CuI at 4 times. The force constants were fitted to the forces in 26 randomly displaced supercells, with Born charges found by perturbation theory with r²SCAN.", "The heat capacity is 1.61 MJ/(m³ K). In displacements as large as classical thermal motion's, the cubic forces are 18% of the harmonic ones. The strongest bonds set that figure, which says little of a loosely held atom. Over all the modes, most of which carry little heat, the phonons' widths are on average 12.3% of their frequencies. Four-phonon collisions make 18% of the scattering of those that carry the heat.", "Half of the heat is carried by phonons below 29 cm⁻¹, and nine tenths below 87, in a spectrum that reaches 2139 and whose widest gap runs from 1326 to 2071. Half is carried by free paths of over 8.8 nm, in modes that hold 0.47% of the heat capacity. Half is carried by phonons that are faster than 2.0 km/s, and half by those that live longer than 5.1 ps. These medians follow whichever modes still carry the heat, so more scattering can raise them.", "By frequency, in steps of 20 cm⁻¹ from zero, the shares of the heat are 24, 46, 13, 4, 5, 2, 1 and 0%, with 5% above 160. By branch, counted from the lowest at each wavevector, the first 6 carry 22, 24, 24, 5, 1 and 1%, and the other 102 together 23%.", "These are the 8 modes with the largest shares of the heat on this mesh of 125 wavevectors, each with its number of equivalent wavevectors, its frequency, speed and lifetime, and their joint share: branch 3 at q = (1/5, 1/5, 1/5), ×8, 29 cm⁻¹, 3.4 km/s, 6.4 ps, 13.7%; branch 3 at q = (2/5, 0, 0), ×6, 37 cm⁻¹, 3.7 km/s, 5.7 ps, 10.0%; branch 2 at q = (1/5, 1/5, 1/5), ×8, 17 cm⁻¹, 2.1 km/s, 11 ps, 9.1%; branch 1 at q = (1/5, 1/5, 1/5), ×8, 17 cm⁻¹, 2.1 km/s, 11 ps, 9.1%; branch 2 at q = (3/5, 1/5, 1/5), ×24, 29 cm⁻¹, 1.9 km/s, 3.5 ps, 4.9%; branch 2 at q = (2/5, 2/5, 0), ×12, 30 cm⁻¹, 2.0 km/s, 5.3 ps, 4.6%; branch 1 at q = (3/5, 1/5, 1/5), ×24, 27 cm⁻¹, 1.6 km/s, 3.7 ps, 3.9%; branch 4 at q = (2/5, 2/5, 0), ×12, 46 cm⁻¹, 2.8 km/s, 2.2 ps, 3.6%. The modes nearest Γ also stand for the longer waves that the mesh misses, so their shares, and those of the lowest frequencies, depend on the mesh. The four-phonon rates are sampled at random, so the lifetime and share of a mode that is scattered mostly that way can be far off.", "It would be 30% higher without four-phonon scattering, 1% higher with one isotope of each element, and the same by relaxation times. Tunnelling between modes gives 51% of it, or 0.34 W/(m K), which is left out of the shares of the heat above. Our own correction for the longest sound waves, which phono3py's mesh samples poorly, gives 11% of the conductivity. In grains of 100 nm, whose walls scatter every phonon, it is 0.64 W/(m K), or 94% as much. That includes 0.34 W/(m K) of tunnelling, which was calculated again with the walls' scattering added to the modes' widths. Of the heat in those grains, tunnelling aside, half is carried below 30 cm⁻¹ and nine tenths below 95, and the lowest three branches carry 67%. Tunnelling isn't calculated again for the mean values without four-phonon scattering and with one isotope of each element, but is held at 0.34 W/(m K).", "By the fitted force constants, the lowest optical mode at Γ is 41 cm⁻¹, with 66% of its kinetic energy on Br and 31% on Sr; and the lowest mode of the waves that double the cell, at X, is 33 cm⁻¹, moving the atoms mostly across the wavevector, with 60% of its kinetic energy on Br and 33% on Sr. Under 40 cm⁻¹ the fit can be off by tens of cm⁻¹, and can hide a weak instability. A mode can be low because its atoms are heavy, so these shares needn't show which atom is held most loosely.", "At 300 K its phonons are strongly damped. Heat then also shifts their frequencies, which is left out, and can change the value by a third or more.", "A separate calculation of its harmonic spectrum, by frozen waves, found no imaginary mode at its own wavevectors."]}, "run_times": {"this_property": ["Drawing of randomly displaced supercells: 3 s on 4 vCPUs (Intel Xeon).", "r²SCAN single point, 30 runs: from 12 s (108 atoms, 2 k-points) to 44 s (144 atoms, 4 k-points) on 16 vCPUs (AMD EPYC), summing to 12 min.", "r²SCAN DFPT permittivity and Born charges with their ground state (36 atoms, 16 k-points, further k-points of its own for the field's response): 19 s on 16 vCPUs (AMD EPYC).", "phono3py and FourPhonon, phonon Boltzmann transport with three-phonon scattering and randomly sampled four-phonon processes, after a fit of force constants to given forces (36 atoms, 125 three-phonon q-points): 1.7 min on 16 vCPUs (Intel Xeon).", "Together these used 3.8 vCPU-hours."]}}